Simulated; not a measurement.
{"formula": "Sr6MgAg2", "space_group": "Immm", "property": "magnetic ground state among collinear orders", "method": {"name": "r²SCAN", "program": "dft", "known_error": "On metals with no moment on V to Ni or in an f shell in our tests, it told rightly whether a magnet has a net moment or is an antiferromagnet in 4 of 7, gave moments to 7 of 18 that have no magnetic order, and made weak magnets' moments several times too large. Its competing phases and elements may have used any of our builds. Put on one zero, their energies agreed within 0.13 meV per atom in nine of ten, but about one magnetic run in fifty ended in another state."}, "notes": ["The moments are spins alone, and a site's is that within a sphere whose radius is about 0.4 of its atom's shortest bond.", "A label such as Sr1 counts that element's sites, in the structure's order.", "The polarisation is averaged over about 0.1 eV.", "r²SCAN can give a metal moments that are too large, or that the real one lacks, and can choose the wrong order."], "caution": "Some of these results are doubtful; see the notes after them.", "structure": {"cell": {"a": 10.729, "b": 11.132, "c": 12.103}, "sites": [["Sr", "8l", 0, 0.1905, 0.244], ["Sr", "8m", 0.3142, 0, 0.3362], ["Sr", "8n", 0.2886, 0.1795, 0], ["Mg", "2a", 0, 0, 0], ["Mg", "2c", 0.5, 0.5, 0], ["Ag", "4g", 0, 0.3116, 0], ["Ag", "4j", 0.5, 0, 0.1213]], "relaxed_in": "r²SCAN", "starting_structure": "a calculated one from the Alexandria database"}, "values": {"magnetic_order": "ferromagnetic", "kind_of_order_is_decided_in_this_method": true, "net_moment_μB_per_formula_unit": 0.69, "magnetisation_T": 0.022, "site_moments_μB": {"Sr1": 0.04, "Mg1": 0.05, "Mg2": 0.13}, "spin_polarisation_at_fermi_level_percent": 3, "list_of_orders": [{"order": "parallel spins", "energy_meV_per_magnetic_atom": 0}, {"order": "no moments", "energy_meV_per_magnetic_atom": 48}]}, "ground_state": {"method": "r²SCAN", "program": "dft", "energy_above_hull_meV_per_atom": 17}, "notes_on_the_results": {"notes": ["By their coarse meshes of k-points, the list's energies can be several meV off.", "This is the lowest state found from four collinear starts. The list's distances and energies, per magnetic atom, are from rougher runs with fewer k-points, on the structure relaxed from parallel spins. With the two compared states relaxed and with the full k-points, the best other state lies 44 meV per magnetic atom higher. Most of the moment lies outside the spheres of the atoms that count as magnetic, so these energies aren't couplings between those atoms' spins. The atoms that count as magnetic here are half of the Mg."]}}